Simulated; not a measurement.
{"material": "amorphous Si₀.₆La₀.₄O₁.₈ on GaN", "family": "amorphous insulators on GaN and silicon carbide", "design": {"channel": "GaN", "host": "Si", "guest": "La", "share": 0.4, "nitrogen": 0}, "what": "one cell of amorphous Si₀.₆La₀.₄O₁.₈", "formula": "La16O72Si24", "method": "Quenched from the melt with the learned potential PET-MAD, which also gave the vibrations, and relaxed with its cell in r²SCAN (our DFT code). The gap with vibrations is from one snapshot, so its difference from the gap at rest is noisy. A gap is at Γ. It passes over one filled level for every 20 anions, and up to as many empty ones that are spread over fewer than ten atoms. The optical permittivity is from r²SCAN in VASP.", "check_against_measurements": {"summary": "Barriers for holes were compared with 18 photoemission values from three groups, mostly of simple oxides on GaN. A change of insulator within one group's values was 0.63 eV off, against 1.03 eV for predicting no change, but among the metal oxides alone it was hardly better than predicting no change. Barriers for electrons failed the same check (1.6 eV off, no better than no change), and oxynitrides, the interface's own dipole and the other properties are unchecked.", "properties": {"barrier for holes": {"bar": "missed, with an error in a change of 0.63 eV, where 0.5 was allowed and predicting no change gives 1.03", "least_change_taken_as_resolved": "0.65 eV"}}, "failed": {"barrier for electrons": "an error in a change of 1.63 eV, against a bar of 0.50 and 1.60 for predicting no change"}}, "known_limit": "Against 12 measured cases on GaN and SiC, ten of this method's conduction edges were within about 0.8 eV, as often high as low. MgO's was about 3 eV too low, and that of an oxide of Al and Ti 1.5 eV too high. So a change in the barrier for electrons between insulators was no better than predicting none.", "caveats": ["By our own rule, a cell is partly crystallised if its cations' strongest Bragg peak is over half a perfect crystal's. Glassy ones have 0.15 to 0.4 of it, and some lie between.", "The hybrid's gaps of these glasses can miss those of real films by about 2 eV either way. Silica's is 9.9 eV against a measured 8.9 (Afanas'ev and Stesmans, 2000), and MgO's barriers on GaN are 2.3 eV for holes and 0.1 for electrons, against a measured 1.2 and 2.8 (Supardan and colleagues, 2019)."], "quench_ps": 14.1, "partly_crystallised": false, "density_g_cm3": 4.022, "optical_permittivity_zz": 2.896, "gap_ev": {"r2scan": 4.66, "hse06": 5.928, "dielectric_dependent_pbe0": 7.573, "dielectric_dependent_pbe0_with_vibrations": 7.273}, "cations": {"La": {"anions_around": 7.0, "median_bond_angstrom": 2.494}, "Si": {"anions_around": 4.0, "median_bond_angstrom": 1.629}}, "largest_force_left_ev_angstrom": 0.05, "structure_from_learned_potential": {"lattice_angstrom": [[11.818, 0.0, 0.0], [0.0, 11.818, 0.0], [0.0, 0.0, 11.818]], "sites_fractional": [["O", 0.5864, 0.3365, 0.0892], ["O", 0.1706, 0.315, 0.7947], ["O", 0.729, 0.9342, 0.8249], ["O", 0.4862, 0.2093, 0.6168], ["Si", 0.2559, 0.9394, 0.7954], ["Si", 0.5712, 0.9863, 0.3311], ["La", 0.7304, 0.6708, 0.0045], ["Si", 0.3834, 0.543, 0.4418], ["O", 0.3546, 0.4553, 0.9184], ["O", 0.7252, 0.8387, 0.1433], ["O", 0.1162, 0.0864, 0.2686], ["Si", 0.2533, 0.0668, 0.2643], ["O", 0.5851, 0.124, 0.3297], ["O", 0.919, 0.0472, 0.7691], ["O", 0.8207, 0.1751, 0.316], ["Si", 0.9962, 0.5205, 0.6751], ["La", 0.6724, 0.5138, 0.363], ["O", 0.4395, 0.6692, 0.4332], ["O", 0.9255, 0.6138, 0.3177], ["La", 0.264, 0.092, 0.5549], ["O", 0.3396, 0.6414, 0.0494], ["La", 0.1932, 0.4888, 0.1651], ["O", 0.277, 0.9307, 0.2723], ["Si", 0.6532, 0.3758, 0.7929], ["O", 0.3412, 0.207, 0.9565], ["O", 0.7825, 0.2658, 0.0074], ["Si", 0.9675, 0.4836, 0.3546], ["O", 0.0334, 0.3925, 0.631], ["O", 0.5144, 0.4825, 0.2319], ["O", 0.4922, 0.9345, 0.4261], ["O", 0.2695, 0.0759, 0.7727], ["O", 0.7054, 0.9466, 0.3353], ["O", 0.5099, 0.9883, 0.7884], ["La", 0.4434, 0.3067, 0.3169], ["O", 0.1798, 0.7243, 0.4575], ["O", 0.2892, 0.8795, 0.6743], ["O", 0.9029, 0.826, 0.7401], ["O", 0.0935, 0.6095, 0.6261], ["O", 0.0768, 0.1799, 0.6437], ["Si", 0.6993, 0.2032, 0.3645], ["Si", 0.8673, 0.9311, 0.8201], ["Si", 0.6184, 0.2004, 0.6172], ["O", 0.1206, 0.9164, 0.8159], ["Si", 0.9953, 0.5414, 0.9435], ["O", 0.9876, 0.0967, 0.0289], ["O", 0.5418, 0.5443, 0.0094], ["O", 0.2839, 0.543, 0.5394], ["O", 0.9396, 0.7639, 0.4986], ["Si", 0.5872, 0.4716, 0.1194], ["O", 0.5288, 0.9453, 0.2035], ["Si", 0.5559, 0.6082, 0.7672], ["La", 0.3648, 0.7287, 0.2564], ["Si", 0.4121, 0.571, 0.9574], ["O", 0.1785, 0.7105, 0.1953], ["O", 0.9414, 0.4209, 0.9909], ["O", 0.8583, 0.4266, 0.4089], ["O", 0.0149, 0.5253, 0.8096], ["Si", 0.5843, 0.8351, 0.1379], ["La", 0.8822, 0.1966, 0.6455], ["O", 0.8973, 0.9066, 0.9536], ["Si", 0.1615, 0.5973, 0.5035], ["Si", 0.7941, 0.9064, 0.2408], ["O", 0.556, 0.4667, 0.7647], ["La", 0.0801, 0.8313, 0.6283], ["O", 0.0557, 0.8911, 0.1078], ["O", 0.1446, 0.2576, 0.0618], ["O", 0.1289, 0.9655, 0.4992], ["Si", 0.1369, 0.3046, 0.662], ["O", 0.9177, 0.2689, 0.8245], ["O", 0.3124, 0.5282, 0.3229], ["O", 0.3267, 0.332, 0.1575], ["Si", 0.6321, 0.973, 0.735], ["La", 0.4551, 0.8101, 0.5759], ["O", 0.5548, 0.84, 0.0077], ["O", 0.0832, 0.5134, 0.4283], ["La", 0.0973, 0.8616, 0.3188], ["O", 0.6743, 0.6522, 0.819], ["O", 0.3052, 0.1096, 0.1411], ["O", 0.6874, 0.3107, 0.6765], ["Si", 0.644, 0.2444, 0.0061], ["La", 0.9779, 0.2124, 0.1968], ["Si", 0.8709, 0.7165, 0.3922], ["La", 0.7666, 0.7182, 0.6402], ["La", 0.3701, 0.3123, 0.7888], ["La", 0.4557, 0.0147, 0.9755], ["O", 0.871, 0.9956, 0.1717], ["O", 0.1151, 0.5654, 0.002], ["O", 0.7438, 0.6896, 0.4318], ["O", 0.6789, 0.0978, 0.6895], ["La", 0.1663, 0.762, 0.005], ["O", 0.552, 0.7209, 0.2003], ["O", 0.9138, 0.6464, 0.9694], ["Si", 0.9554, 0.9692, 0.0613], ["O", 0.6089, 0.1204, 0.034], ["O", 0.8831, 0.8212, 0.2993], ["O", 0.0207, 0.4116, 0.2485], ["O", 0.6456, 0.3233, 0.3337], ["La", 0.0941, 0.1447, 0.8704], ["O", 0.7118, 0.5233, 0.1432], ["O", 0.3155, 0.1407, 0.363], ["O", 0.2552, 0.2957, 0.5961], ["O", 0.3098, 0.8905, 0.9121], ["Si", 0.8559, 0.3429, 0.919], ["O", 0.4782, 0.4467, 0.4568], ["O", 0.5555, 0.6526, 0.6396], ["Si", 0.2784, 0.2327, 0.0758], ["O", 0.7003, 0.1908, 0.5045], ["O", 0.6332, 0.882, 0.6327], ["O", 0.4457, 0.6438, 0.8415], ["O", 0.8722, 0.5539, 0.6389], ["O", 0.7623, 0.4267, 0.8571], ["O", 0.5968, 0.2808, 0.8762]]}, "structure_after_r2scan": {"lattice_angstrom": [[12.026, 0.091, 0.44], [0.091, 11.783, -0.313], [0.44, -0.313, 11.82]], "sites_fractional": [["O", 0.5818, 0.3241, 0.0922], ["O", 0.1769, 0.3138, 0.8], ["O", 0.7278, 0.9342, 0.824], ["O", 0.5096, 0.2161, 0.6393], ["Si", 0.2602, 0.9446, 0.7893], ["Si", 0.5634, 0.0018, 0.3465], ["La", 0.7235, 0.6614, 0.0019], ["Si", 0.3607, 0.5557, 0.4359], ["O", 0.3515, 0.4435, 0.9398], ["O", 0.7203, 0.8319, 0.1572], ["O", 0.1138, 0.0974, 0.2708], ["Si", 0.2483, 0.0714, 0.2653], ["O", 0.5835, 0.1379, 0.3324], ["O", 0.9241, 0.0254, 0.7551], ["O", 0.816, 0.1941, 0.3009], ["Si", 0.0008, 0.5159, 0.6811], ["La", 0.6582, 0.5285, 0.35], ["O", 0.4141, 0.6832, 0.4441], ["O", 0.9454, 0.6413, 0.3065], ["La", 0.2676, 0.0772, 0.5431], ["O", 0.341, 0.6405, 0.0548], ["La", 0.216, 0.481, 0.1393], ["O", 0.2688, 0.938, 0.2897], ["Si", 0.6656, 0.3719, 0.7951], ["O", 0.3714, 0.1888, 0.9597], ["O", 0.7792, 0.2615, 0.0002], ["Si", 0.9675, 0.5051, 0.3328], ["O", 0.0626, 0.3962, 0.6307], ["O", 0.5032, 0.4808, 0.2285], ["O", 0.4823, 0.9673, 0.4517], ["O", 0.2767, 0.0809, 0.7708], ["O", 0.6936, 0.9572, 0.3468], ["O", 0.5189, 0.9677, 0.7708], ["La", 0.4421, 0.3084, 0.318], ["O", 0.157, 0.7291, 0.4506], ["O", 0.2928, 0.8834, 0.6621], ["O", 0.9014, 0.8051, 0.7528], ["O", 0.0723, 0.6222, 0.6253], ["O", 0.0882, 0.1797, 0.6486], ["Si", 0.6972, 0.2154, 0.3657], ["Si", 0.8635, 0.9226, 0.822], ["Si", 0.6385, 0.1963, 0.622], ["O", 0.1256, 0.9292, 0.8163], ["Si", 0.9947, 0.5389, 0.9499], ["O", 0.9811, 0.1043, 0.0344], ["O", 0.54, 0.5313, 0.0063], ["O", 0.2547, 0.5457, 0.5289], ["O", 0.9276, 0.7762, 0.5022], ["Si", 0.5804, 0.4623, 0.1146], ["O", 0.5241, 0.9463, 0.2244], ["Si", 0.5594, 0.5994, 0.7641], ["La", 0.3515, 0.7386, 0.2632], ["Si", 0.4145, 0.5604, 0.9611], ["O", 0.1783, 0.7393, 0.1901], ["O", 0.9422, 0.4145, 0.9876], ["O", 0.8484, 0.4558, 0.3676], ["O", 0.0212, 0.5273, 0.814], ["Si", 0.5818, 0.8304, 0.1594], ["La", 0.8982, 0.1737, 0.6424], ["O", 0.888, 0.9172, 0.9549], ["Si", 0.1383, 0.6037, 0.4964], ["Si", 0.7842, 0.9117, 0.2472], ["O", 0.5716, 0.4585, 0.7597], ["La", 0.072, 0.8407, 0.6309], ["O", 0.0445, 0.8983, 0.1005], ["O", 0.1619, 0.2443, 0.0492], ["O", 0.1131, 0.9735, 0.5046], ["Si", 0.1526, 0.3021, 0.6667], ["O", 0.9201, 0.2618, 0.8179], ["O", 0.3005, 0.548, 0.314], ["O", 0.326, 0.3143, 0.1626], ["Si", 0.6472, 0.9635, 0.7243], ["La", 0.4751, 0.8153, 0.5847], ["O", 0.5547, 0.8256, 0.0295], ["O", 0.0613, 0.5175, 0.4274], ["La", 0.0838, 0.873, 0.3185], ["O", 0.6685, 0.6508, 0.8187], ["O", 0.3044, 0.0917, 0.1359], ["O", 0.7153, 0.2991, 0.681], ["Si", 0.6449, 0.2351, 0.9984], ["La", 0.9839, 0.2293, 0.1997], ["Si", 0.8695, 0.7304, 0.3912], ["La", 0.7781, 0.6972, 0.6407], ["La", 0.3762, 0.2892, 0.7929], ["La", 0.4687, 0.9949, 0.9687], ["O", 0.8551, 0.9987, 0.1729], ["O", 0.1095, 0.5678, 0.006], ["O", 0.7469, 0.6895, 0.4299], ["O", 0.6925, 0.0872, 0.6817], ["La", 0.168, 0.7649, 0.0064], ["O", 0.5473, 0.7207, 0.2246], ["O", 0.9062, 0.6399, 0.9829], ["Si", 0.9455, 0.9769, 0.062], ["O", 0.613, 0.1086, 0.0153], ["O", 0.8742, 0.84, 0.3092], ["O", 0.0353, 0.4283, 0.2293], ["O", 0.6379, 0.3362, 0.3568], ["La", 0.091, 0.1454, 0.8685], ["O", 0.7009, 0.516, 0.1347], ["O", 0.3103, 0.15, 0.3581], ["O", 0.2727, 0.2791, 0.5993], ["O", 0.3133, 0.8915, 0.8978], ["Si", 0.8555, 0.3401, 0.9175], ["O", 0.4537, 0.46, 0.4486], ["O", 0.5617, 0.6456, 0.6392], ["Si", 0.2897, 0.2145, 0.0732], ["O", 0.7095, 0.1846, 0.499], ["O", 0.6625, 0.8688, 0.621], ["O", 0.4446, 0.6263, 0.8434], ["O", 0.8748, 0.5273, 0.6528], ["O", 0.7653, 0.4272, 0.8641], ["O", 0.6044, 0.2793, 0.875]]}, "run_times": ["r²SCAN and HSE06 on the channel's crystal in our DFT code (4 atoms): 11 s on 16 vCPUs (Intel Xeon).", "melt, quench and vibrations of the glass with PET-MAD, 6 runs (112 atoms): 1,949 to 2,708 s each on 4 vCPUs (AMD EPYC).", "r²SCAN relaxation of the glass in our DFT code, 6 runs (112 atoms): 209 to 543 s each on 16 vCPUs (AMD EPYC).", "levels of the glass in our DFT code, once with HSE06 and twice with dielectric-dependent PBE0, 6 runs (112 atoms): 307 to 638 s each on 16 vCPUs (AMD EPYC).", "melt and quench of the insulator on the channel with PET-MAD, 10 runs (289 atoms): 918 to 1,954 s each on 16 vCPUs (AMD EPYC, Intel Xeon).", "r²SCAN relaxation of the stack in our DFT code, 10 runs (379 atoms): 397 to 1,774 s each on 16 vCPUs (AMD EPYC, Intel Xeon)."]}